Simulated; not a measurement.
{"formula": "NiMn3(PO4)4", "space_group": "Pm", "property": "magnetic moments under pressure", "method": {"name": "r²SCAN+U (U = 2.4 eV on Ni and 1.7 eV on Mn), from cells of slightly less and more volume with the shape and atoms relaxed, at 0 K", "program": "dft", "known_error": "In our tests of r²SCAN on three strongly magnetic metals, the net moment's fall with pressure was within 12% of the measured one in two of them, but three times too small in YFe₂, and in 29 crystals whose d ln m/d ln V was 1 or more, another meta-GGA found no magnetic order in half, and typically differed by a factor of two in the rest."}, "notes": ["The remaining notes are on the crystal's structure and ground state.", "r²SCAN+U can choose the wrong magnetic order, or give one to a crystal that really has none."], "caution": "The crystal's structure or ground state is in some doubt; see the notes after the results.", "values": {"log_moment_slope_with_log_volume": 0.23, "hydrostatic_bulk_modulus_GPa": 66.8}, "structure": {"cell": {"a": 4.743, "b": 5.794, "c": 9.65, "beta": 89.99}, "sites": [["Ni", "1a", 0.0228, 0, 0.0005], ["Mn", "1a", 0.3917, 0, 0.5123], ["Mn", "1b", 0.5234, 0.5, 0.9542], ["Mn", "1b", 0.8843, 0.5, 0.4501], ["P", "1a", 0.5621, 0, 0.8197], ["P", "1a", 0.8543, 0, 0.3222], ["P", "1b", 0.0774, 0.5, 0.1349], ["P", "1b", 0.354, 0.5, 0.6393], ["O", "1a", 0.171, 0, 0.3519], ["O", "1a", 0.2478, 0, 0.8341], ["O", "1a", 0.6374, 0, 0.6647], ["O", "1a", 0.7998, 0, 0.1697], ["O", "1b", 0.1192, 0.5, 0.2918], ["O", "1b", 0.2981, 0.5, 0.7951], ["O", "1b", 0.6715, 0.5, 0.6139], ["O", "1b", 0.7603, 0.5, 0.1085], ["O", "2c", 0.2356, 0.2967, 0.0634], ["O", "2c", 0.2044, 0.2944, 0.5671], ["O", "2c", 0.7114, 0.209, 0.8937], ["O", "2c", 0.7032, 0.2054, 0.3978]], "relaxed_in": "r²SCAN+U (U = 2.4 eV on Ni and 1.7 eV on Mn)", "starting_structure": "a calculated one from the Materials Project"}, "ground_state": {"method": "r²SCAN+U", "program": "dft", "energy_above_hull_meV_per_atom": 40, "magnetic_order": "ferromagnetic", "kind_of_order_is_decided_in_this_method": false}, "notes_on_the_results": {"notes": ["With 2% less and more volume (steps of 0.02 in ln V), and the shape and atoms relaxed, in the same magnetic order, the pressure changes by +1.41 and −1.27 GPa, which is a bulk modulus of 66.8 GPa. Each 1% of volume changes a by 0.35%, b by 0.36% and c by 0.29%, and the angles too.", "The integral of the spin density's size, which is 0.59 μB per atom, changes by −0.43% when squeezed and by +0.49% when stretched, so d ln m/d ln V is 0.23. The net moment doesn't change.", "The remaining notes are on the crystal's structure and ground state.", "The magnetic order is undecided, since the lowest states are too close to rank with confidence.", "The crystal comes out as a metal with its U, which suits insulators: a U favours moments, and an order of charges or orbitals that would open a gap can be missed."]}, "run_times": {"this_property": ["r²SCAN+U relaxation in a fixed cell, 7 runs (24 atoms, 336 k-points, spin-polarised): from 93 s (4 steps) to 8.7 min (6 steps) on 16 vCPUs, summing to 32 min."]}}